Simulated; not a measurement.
{"formula": "K2CrO4", "space_group": "Pnma", "property": "the electronic and static permittivities, Born charges and optical vibrations at Γ", "method": {"name": "the dielectric response, starting from the crystal as relaxed in PBE0", "program": "our DFT code", "run_in": "PBE0", "as_run": ["Our DFT code calculated the response to a field and the vibrations at Γ by perturbation theory in PBE0, for the relaxed crystal. The force constants come from a coarser k-mesh than usual, and are corrected by the change that r²SCAN shows between the two."], "by_quantity": ["birefringence: PBE0, of the electrons alone, at long wavelengths; in size", "refractive index: PBE0, of the electrons alone, at long wavelengths"], "in_general": "Perturbation theory gives the electronic permittivity and, except in most magnets, the Born charges. Where it can't take the ground state's functional, another stands in. Harmonic vibrations give the ions' part. Against measurements, r²SCAN's electronic permittivity was typically 5% off (HSE06's 2%), at worst 31% high or 66% low, and the top frequency 3%. Across 120 crystals, r²SCAN's static permittivity was typically 4% off below 20, and 21% above. Our DFT code gives the electrons' response and force constants. A repeat uses VASP. Our own scripts take slopes where runs give only forces or Berry phases, impose symmetry and sum rules, find the modes, and apply Gonze and Lee's formulas."}, "notes": ["Our DFT code calculated the response to a field and the vibrations at Γ by perturbation theory in PBE0, for the relaxed crystal. The force constants come from a coarser k-mesh than usual, and are corrected by the change that r²SCAN shows between the two."], "caution": "Some of these results are doubtful; see the notes after them.", "values": {"electronic_permittivity": 2.54, "static_permittivity": 8.8, "refractive_index": 1.595, "birefringence": 0.017, "lowest_optical_vibration_at_Γ_in_cm⁻¹": -27, "highest_vibration_at_Γ_without_the_longitudinal_shift_in_cm⁻¹": 994, "highest_vibration_at_Γ_with_the_longitudinal_shift_in_cm⁻¹": 1021}, "structure": {"cell": {"a": 7.68, "b": 5.975, "c": 10.467}, "sites": [["K", "4c", 0.0019, 0.25, 0.2008], ["K", "4c", 0.3328, 0.25, 0.9236], ["Cr", "4c", 0.2753, 0.25, 0.5819], ["O", "4c", 0.1899, 0.25, 0.4388], ["O", "4c", 0.4855, 0.25, 0.5722], ["O", "8d", 0.2099, 0.0274, 0.6577]], "relaxed_in": "PBE0", "starting_structure": "a measured one from the Crystallography Open Database"}, "notes_on_the_results": {"notes": ["Electronic permittivity ε∞, with the ions held: 2.56 along a, 2.56 along b and 2.51 along c, with a mean of 2.54. Well below the gap and above the vibrations, the mean gives a refractive index of 1.595, and the birefringence is 0.017.", "Born charges in e, as means over directions: K1 +1.31, K2 +1.21 (principal values +1.08, +1.17 and +1.39), Cr +2.95, O1 −1.38 (principal values −2.65, −0.75 and −0.74), O2 −1.32 (principal values −2.76, −0.63 and −0.59), O3 −1.38 (principal values −2.75, −0.72 and −0.68).", "Static permittivity, with the ions free and the cell held: 5.89 along a, 10.7 along b and 9.73 along c, with a mean of 8.76. Of the 6.22 that the ions add to the mean, 1.39 comes from the vibration at 94 cm⁻¹ (kinetic energy 57% K and 33% O), 0.88 from that at 54 cm⁻¹ (42% K, 34% O and 25% Cr) and 0.77 from that at 149 cm⁻¹ (57% K, 25% O and 18% Cr). No mean frequency of the polar vibrations is given, since the lowest vibration came out imaginary.", "Optical vibrations at Γ, without the longitudinal shift, run from 27i to 994 cm⁻¹, and number 81. The lowest one's kinetic energy is 57% O, 32% K and 11% Cr, and the highest one's 69% O and 31% Cr. With the field that a long polar wave brings, the highest frequency in any direction is 1021 cm⁻¹.", "The lowest frequency is too near zero to tell whether the crystal would distort, since for such a vibration a real one under 27 cm⁻¹ can't be told from an imaginary one.", "By site, the lowest vibration's kinetic energy is 37% O2, 20% O3, 19% K2, 13% K1 and 11% Cr."], "on_the_method": {"caveats": ["No mean frequency of the polar vibrations is given, since the lowest vibration came out imaginary.", "The lowest frequency is too near zero to tell whether the crystal would distort, since for such a vibration a real one under 27 cm⁻¹ can't be told from an imaginary one."]}}, "run_times": {"this_calculation": ["Our DFT code, PBE0 DFPT Γ-point phonons with their ground state (28 atoms, 12 k-points): 31 min on 32 vCPUs (AMD EPYC).", "Our DFT code, r²SCAN DFPT Γ-point phonons with their ground state, 2 runs (28 atoms): 8.9 min (12 k-points) and 16 min (24 k-points) on 16 vCPUs (AMD EPYC).", "Our DFT code, PBE0 single point (28 atoms, 8 k-points): 1.8 min on 16 vCPUs (AMD EPYC).", "Our DFT code, PBE0 DFPT permittivity and Born charges with their ground state (28 atoms, 8 k-points): 13 min on 16 vCPUs (AMD EPYC).", "Together these used 27 vCPU-hours."]}}